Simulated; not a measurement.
{"formula": "CaMgCuAl", "space_group": "C2/m", "property": "Bader charges", "method": {"name": "r²SCAN, with Bader's analysis of the density", "program": "our DFT code", "known_error": "In our tests on over 100 crystals, our DFT code's and VASP's mean charges of an element differed by 0.01 e in the median, and by about 0.3 e at most, in perchlorates, where our DFT code's match a calculation with all the electrons."}, "notes": ["A Bader charge is not an oxidation state: in a salt it's usually smaller, and in an alloy it also counts how the atoms share the space.", "Our own script averages the atoms' charges, and gives any maximum of the density on a bond between two like atoms of a non-metal or metalloid to those atoms.", "Electrons between the atoms, as in an electride, count as an atom's unless the density has a maximum there."], "values": {"mean_charges_e": {"Ca": 1.31, "Mg": 0.64, "Cu": -1.81, "Al": -0.15}, "mean_basin_volumes_Å3": {"Ca": 15.1, "Mg": 18.7, "Cu": 26.6, "Al": 24.6}}, "structure": {"cell": {"a": 11.411, "b": 4.15, "c": 7.185, "beta": 86.66}, "sites": [["Ca", "4i", 0.0556, 0, 0.2282], ["Mg", "4i", 0.3435, 0, 0.4337], ["Cu", "4i", 0.3911, 0, 0.0642], ["Al", "4i", 0.2234, 0, 0.8514]], "relaxed_in": "r²SCAN", "starting_structure": "a calculated one from the Open Quantum Materials Database"}, "ground_state": {"method": "r²SCAN", "program": "our DFT code", "energy_above_hull_meV_per_atom": 64, "magnetic_order": "none"}, "run_times": {"this_property": ["Our DFT code, r²SCAN single point with Bader charges (8 atoms, 576 k-points): 14 s on 16 vCPUs (AMD EPYC)."]}}